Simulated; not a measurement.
{"reaction": "In(iPr-amd) → In + iPr-amd", "what": "Loss of iPr-amd from (N,N'-diisopropylacetamidinato)indium as a radical, in the gas", "ligands": {"iPr-amd": "N,N'-diisopropylacetamidinato"}, "about": "Each species is calculated as one uncharged molecule in vacuum, in its lowest form found, whatever its form in a real solid, liquid or vapour. Molecules are chosen to fill series, and some have never been made.", "series": ["Loss of iPr-amd from M(iPr-amd) as a radical, in the gas", "Loss of X from InX as a radical, in the gas"], "method": {"program": "The DFT code, in Gaussian basis sets, with all electrons and scalar relativity (X2C).", "structures": "Shapes, conformers and spins were searched with the learned potential OrbMol-v2. The lowest few of each spin were then relaxed in PBE0-D3(BJ), which also gave the harmonic vibrations. That used x2c-TZVPPall on C and H, and the energies' basis on other atoms.", "energies": "Single points on those structures, each with a search for lower electronic states, in x2c-TZVPPall (quadruple zeta from K on) with added diffuse functions, and with no counterpoise correction. Open shells are unrestricted, and so is a singlet where that lowers it. Each species has the spin that is lowest in ωB97M-V, which is the main method. ωB97M(2) is a double hybrid.", "CCSD(T)": "On restricted Hartree–Fock orbitals, in x2c-TZVPPall, plus MP2's change on going to x2c-QZVPPall with added diffuse functions. Hf to Hg instead have cc-pwCVTZ-PP and cc-pwCVQZ-PP, with core potentials. The valence is correlated, with any shells just under it, and the rest is frozen. It isn't extrapolated to a complete basis.", "thermal_terms": "An ideal gas at 1 bar, of rigid rotors with PBE0-D3(BJ)'s unscaled harmonic vibrations. The entropy of modes under about 100 cm⁻¹ is damped by Grimme's formula. Only one conformer counts, so entropies and free energies of floppy molecules are rough. All the methods share these terms, and the spin–orbit shift.", "charges_and_bond_orders": "Intrinsic charges and spin populations come from the DFT code's own form of intrinsic atomic orbitals, and bond orders are Wiberg–Mayer indices in similar orbitals.", "spin_orbit_coupling": "Only degenerate radicals' first-order lowering is counted, from their PBE0 orbitals, or for a free atom from the DFT code's built-in PBE atom."}, "check_against_measurements": "This reaction counts as unchecked, as the check had too few cases like it. On 36 measured main-group bond enthalpies (nearly all to H, halogens or alkyls, and none of them to Ga or In), ωB97M-V is off by a mean of 10 kJ/mol (3.1%), and passes the marks that were set beforehand.", "check_of_the_search": "Of 139 random reactions that were searched again, with 2.5 times the effort and other random starts, 0 of 263 species and 2 of 32 saddles came out over 4 kJ/mol lower. The largest fall in a barrier was 41 kJ/mol (13%). The reaction enthalpies moved by a mean of 0.1 kJ/mol (0.04%). That leaves out 1 whose repeat hadn't ended.", "doubts": ["In has a degenerate ground state, whose spin–orbit lowering (about 19 kJ/mol to first order) is treated only roughly, and may be missed in part or wholly. Every method shares that error."], "products_less_reactants": {"enthalpy_at_298_K_kJ_per_mol": {"ωB97M-V": 316.1, "PBE0-D3(BJ)": 308.0, "r²SCAN-D4": 306.2, "ωB97M(2)": 325.6, "CCSD(T)": 321.3}, "agreement": "The 5 values agree on its sign. They span 19 kJ/mol, or 6% of ωB97M-V's.", "its_parts_kJ_per_mol": {"ωB97M-V electronic energy": 339.0, "spin–orbit shift": -18.9, "PBE0-D3(BJ) zero-point energy": -5.1, "heating to 298 K": 1.0}, "PBE0-D3(BJ)_entropy_at_298_K_J_per_mol_K": 136, "ωB97M-V_Gibbs_energy_at_1_bar_kJ_per_mol": {"298 K": 276, "500 K": 246, "700 K": 217}, "D3(BJ)_dispersion's_part_of_PBE0's_value_kJ_per_mol": 14.0}, "the_broken_bond_in_PBE0-D3(BJ)": {"ligand": "iPr-amd", "binds": "by 2 of its 2 possible donor atoms", "distances_Å": {"In–N": [2.319, 2.325]}, "sum_of_those_bonds'_orders": 0.96, "ligand's_intrinsic_charge_e": -0.36, "ligand's_Bader_charge_e": -0.65, "electronic_energy_to_part_the_unrelaxed_fragments_kJ_per_mol": 357, "their_relaxation_afterwards_kJ_per_mol": {"the rest": 0, "the ligand": -28}}, "ceilings_on_the_rate": {"method": "A rough ceiling, as no path was searched: the equilibrium constant, times the rate at which the two products would rejoin if every collision of hard spheres 5 Å across did so, and at most kT/h. A barrier to rejoining, a change of spin or the need to line up makes the real rate lower, perhaps by powers of ten. It's the forward rate alone, in the high-pressure limit, so a small molecule at a reactor's pressure can be far slower, and a surface far faster. The rates aren't checked against measurements, and an error of 10 kJ/mol changes one 8-fold at 300 °C. The methods share their entropies, whose error can be tenfold too, and isn't in the spread.", "200 °C": {"log10_of_the_rate_per_s": {"ωB97M-V": -17.9, "PBE0-D3(BJ)": -17.0, "r²SCAN-D4": -16.8, "ωB97M(2)": -19.0, "CCSD(T)": -18.5}, "spread_across_methods_in_powers_of_ten": 2.1, "in_ωB97M-V": {"set_by": "the products' parting", "ΔH_kJ_per_mol": 316, "log10_of_the_prefactor_of_exp(−ΔH/RT)_per_s": 16.9}}, "300 °C": {"log10_of_the_rate_per_s": {"ωB97M-V": -11.8, "PBE0-D3(BJ)": -11.1, "r²SCAN-D4": -10.9, "ωB97M(2)": -12.7, "CCSD(T)": -12.3}, "spread_across_methods_in_powers_of_ten": 1.8, "in_ωB97M-V": {"set_by": "the products' parting", "ΔH_kJ_per_mol": 316, "log10_of_the_prefactor_of_exp(−ΔH/RT)_per_s": 17.0}}, "400 °C": {"log10_of_the_rate_per_s": {"ωB97M-V": -7.5, "PBE0-D3(BJ)": -6.9, "r²SCAN-D4": -6.7, "ωB97M(2)": -8.3, "CCSD(T)": -7.9}, "spread_across_methods_in_powers_of_ten": 1.5, "in_ωB97M-V": {"set_by": "the products' parting", "ΔH_kJ_per_mol": 316, "log10_of_the_prefactor_of_exp(−ΔH/RT)_per_s": 17.0}}}, "species": [{"species": "In(iPr-amd)", "name": "(N,N'-diisopropylacetamidinato)indium", "formula": "C8H17InN2", "spin": "singlet", "spins_tried": ["singlet", "triplet"], "starts_relaxed": {"by the learned potential": 38, "by DFT, until clearly higher": 3}, "in_PBE0-D3(BJ)": {"bonds_to_the_centre": [{"ligand": "iPr-amd", "count": 1, "binds": "by 2 of its 2 possible donor atoms", "distances_Å": {"In–N": [2.319, 2.325]}, "sum_of_those_bonds'_orders": 0.96, "ligand's_intrinsic_charge_e": -0.36}], "angles_degrees": {"N–In–N": [57]}, "centre's_charge_e": {"intrinsic": 0.36, "Bader": 0.65}, "dipole_moment_D": 2.11, "highest_filled_level_eV": -5.58, "orbital_gap_eV": 4.43, "zero_point_energy_kJ_per_mol": 637.8, "entropy_at_298_K_J_per_mol_K": 505, "strongest_harmonic_infrared_bands_[cm⁻¹,km/mol]": [[1360, 132], [1460, 97], [1564, 570], [3040, 91], [3118, 155]], "atoms_Å": "In 0.000 0.000 0.000; C 1.550 3.768 -1.522; C 2.042 2.893 -0.374; C 1.472 3.377 0.949; N 1.674 1.513 -0.559; C 2.304 0.667 -1.357; C 3.555 1.012 -2.116; N 1.734 -0.523 -1.448; C 2.294 -1.622 -2.191; C 3.203 -2.479 -1.315; C 1.163 -2.460 -2.767; H 1.970 3.442 -2.475; H 0.462 3.704 -1.598; H 1.823 4.815 -1.369; H 3.136 2.995 -0.312; H 1.846 2.769 1.776; H 0.382 3.303 0.941; H 1.740 4.418 1.136; H 3.344 1.038 -3.187; H 4.323 0.254 -1.955; H 3.955 1.979 -1.825; H 2.889 -1.248 -3.035; H 3.631 -3.311 -1.879; H 2.632 -2.889 -0.478; H 4.022 -1.888 -0.901; H 1.548 -3.307 -3.337; H 0.531 -1.858 -3.423; H 0.536 -2.852 -1.961"}}, {"species": "In", "name": "indium atom", "formula": "In", "spin": "doublet", "⟨S²⟩_in_ωB97M-V": 0.753, "spins_tried": ["doublet", "quartet"], "in_PBE0-D3(BJ)": {"centre's_intrinsic_spin_population": 1.0, "dipole_moment_D": 0.0, "highest_filled_level_eV": -3.6, "orbital_gap_eV": 1.68, "zero_point_energy_kJ_per_mol": 0.0, "entropy_at_298_K_J_per_mol_K": 174, "atoms_Å": "In 0.000 0.000 0.000"}}, {"species": "iPr-amd", "name": "the neutral radical of the N,N'-diisopropylacetamidinato ligand", "formula": "C8H17N2", "smiles": "CC([N]C(C)C)=NC(C)C", "spin": "doublet", "⟨S²⟩_in_ωB97M-V": 0.785}], "run_times": ["search over shapes, conformers and spins, with the learned potential OrbMol-v2, 2 runs (27 to 28 atoms): 97 to 129 s each on 4 vCPUs (AMD EPYC).", "PBE0-D3(BJ) relaxations and vibrations, in the DFT code (28 atoms): 318 s on 16 vCPUs (AMD EPYC).", "single points in four functionals, with PBE0's charges and bond orders, in the DFT code (28 atoms): 175 s on 16 vCPUs (AMD EPYC).", "PBE0-D3(BJ) relaxations and vibrations, in the DFT code (1 atoms): 20 s on 4 vCPUs (AMD EPYC).", "single points in four functionals, with PBE0's charges and bond orders, in the DFT code (1 atoms): 30 s on 4 vCPUs (AMD EPYC).", "PBE0-D3(BJ) relaxations and vibrations, in the DFT code (27 atoms): 157 s on 8 vCPUs (AMD EPYC).", "single points in four functionals, with PBE0's charges and bond orders, in the DFT code (27 atoms): 99 s on 8 vCPUs (AMD EPYC).", "PBE0 single points without and with spin–orbit coupling, in the DFT code, 2 runs (27 to 28 atoms): 34 to 185 s each on 8 vCPUs (AMD EPYC).", "CCSD(T) in a triple-zeta basis, and MP2 in a quadruple-zeta one, in the DFT code, 2 runs (27 to 28 atoms): 41 to 72 s each on one H200.", "PBE0 single points without and with spin–orbit coupling, in the DFT code (1 atoms): 10 s on 4 vCPUs (AMD EPYC).", "CCSD(T) in a triple-zeta basis, and MP2 in a quadruple-zeta one, in the DFT code (1 atoms): 14 s on 4 vCPUs (AMD EPYC).", "PBE0-D3(BJ) single points of the two unrelaxed fragments, in the DFT code (27 atoms): 18 s on 8 vCPUs (AMD EPYC)."]}